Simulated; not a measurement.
{"conductor": "RhAl (CsCl type)", "boundary": "Σ41 (540)[001] symmetric tilt boundary", "disorientation_deg": 12.7, "series": ["The resistance of grain boundaries in RhAl (CsCl type): symmetric tilt about [001]", "The resistance of the Σ41 (540)[001] symmetric tilt boundary in cubic conductors"], "method": "Landauer transmission at zero bias between two semi-infinite perfect crystals, from plane-wave PAW DFT in our DFT code, in r²SCAN, PBEsol and LAK (the meta-GGA of Lebeda, Aschebrock and Kümmel), all on one structure. The junction's potential comes from a slab of 252 atoms, with about 15 Å or more of each crystal, k-points that span 57 Å or more, Fermi–Dirac occupations at 300 K and no search for lower electronic states. Each crystal's potential comes from a bulk run of its own. The plane waves fade out smoothly around 450 eV in r²SCAN, 360 eV in PBEsol and 570 eV in LAK. The conductance per area, G, is averaged over the electrons' energies at 300 K, with the atoms at rest, and is summed over 534 inequivalent k-points in r²SCAN, which the program refined. With G₁ and G₂ the perfect crystals' ballistic conductances, the specific resistance is 1/G − (1/G₁ + 1/G₂)/2, a formula that takes the arriving electrons' directions to be randomised. 1 fΩ m² is 10⁻¹⁵ Ω m². In r²SCAN, PBEsol and LAK we left out the program's second self-consistent run, at 300 K and on refined k-points.", "structure_found_by": "The clean boundary is flat, ordered and at 0 K. 6,014 trials on interatomic potentials, ranked by the learned potential PET-MAD, proposed its forms, at the crystal's own composition. r²SCAN relaxed the best in a periodic bicrystal, whose boundaries are about 17 Å apart, and this is the lowest that ended soundly, or the simplest that ties with it. It was then set between two perfect crystals at r²SCAN's lattice, which were held at the offset of that bicrystal's grains, and r²SCAN relaxed the 29 Å between them again, in a slab with about 7 Å or more of each.", "tests": "On 15 ordered grain boundaries in 11 conductors, 25 Å of each crystal in the slab changed the resistance by at most 0.5%. Relaxing a region about 10 Å thicker around each of those boundaries changed its resistance by at most 2%. As a second code, SIESTA with TBtrans repeated 200 of our smaller ordered boundaries in PBEsol, on the same structures and by the same formula. Of those, 95 had a guest, and 183 were drawn at random. It gave no result on 2 more. Our DFT code's whole resistance differed from SIESTA's by a median 1.3%, and by at most 20%.", "lab_check": "We found no usable measurement of the resistance of a boundary or fault in such a compound. On elemental metals' clean boundaries this method missed its lab check, as in earlier studies, since real polycrystals resisted up to several times as much.", "doubts": ["Some of these results are doubtful; see the notes after them."], "results": {"r²SCAN": {"specific_resistance_fOhm_m2": 1.6, "conductance_per_fOhm_m2": 0.2506, "perfect_crystal's_ballistic_conductance_per_fOhm_m2": 0.418, "percent_of_channels_reflected": 40.1, "program's_estimate_of_the_k_sum's_error_in_the_conductance_percent": 0.6}, "PBEsol": {"specific_resistance_fOhm_m2": 1.57, "conductance_per_fOhm_m2": 0.2554, "perfect_crystal's_ballistic_conductance_per_fOhm_m2": 0.427, "percent_of_channels_reflected": 40.2, "program's_estimate_of_the_k_sum's_error_in_the_conductance_percent": 0.7}, "LAK": {"specific_resistance_fOhm_m2": 1.66, "conductance_per_fOhm_m2": 0.2419, "perfect_crystal's_ballistic_conductance_per_fOhm_m2": 0.404, "percent_of_channels_reflected": 40.1, "program's_estimate_of_the_k_sum's_error_in_the_conductance_percent": 0.6}}, "range_across_methods_as_percent_of_their_mean": 5.2, "resistivity_that_one_such_boundary_across_a_line_every_10_nm_would_add_uOhm_cm": {"r²SCAN": 16.0, "PBEsol": 15.7, "LAK": 16.6}, "copper_calculated_likewise": {"boundary": "Σ5 (210)[001] symmetric tilt boundary", "specific_resistance_fOhm_m2": {"r²SCAN": 0.142, "PBEsol": 0.14, "LAK": 0.146}, "this_boundary's_over_that": {"r²SCAN": 11, "PBEsol": 11, "LAK": 11}}, "the_boundary": {"about": "In r²SCAN, for the clean boundary in the periodic bicrystal. A bond joins unlike atoms within 3.22 Å. An atom is disturbed if its neighbours lie, as a root mean square, over a tenth of the shortest bond from their places in either grain.", "lattice_constants_A": [2.979, 2.979, 2.979], "energy_J_m2": 1.347, "excess_volume_A3_per_A2": 0.32, "repeat's_area_A2": 56.8, "the_boundary's_plane_is": "no mirror or glide plane", "disturbed_atoms_per_nm2": 24.6, "net_bonds_missing_per_nm2": 10.6, "shortest_distances_A": {"bicrystal": {"Al–Al": 2.52, "Al–Rh": 2.43, "Rh–Rh": 2.66}, "bulk": {"Al–Al": 2.98, "Al–Rh": 2.58, "Rh–Rh": 2.98}}}, "its_electrons": {"method": "r²SCAN", "percent_reflected_at_0.15_eV_below_the_Fermi_level_at_it_and_0.15_eV_above": [40, 40, 44]}, "structure": {"repeat_in_the_plane_A": [[2.9785, 0.0, 0.0], [0.0, 19.072, 0.0]], "lower_crystal": {"fills_the_heights_below_A": 2.395, "vectors_A": [[2.9785, 0.0, 0.0], [0.0, 19.072, 0.0], [0.0, 4.1865, 0.4652]], "atoms_A": [["Rh", -1.489, 0.316, 6.465], ["Al", 0.0, 0.083, 8.559]]}, "atoms_between_A": [["Al", 0.0, 2.872, 2.497], ["Rh", 1.489, 4.967, 2.739], ["Al", 0.0, 7.07, 2.958], ["Rh", 1.489, 9.168, 3.211], ["Al", 0.0, 11.262, 3.439], ["Rh", 1.489, 13.351, 3.686], ["Al", 0.0, 15.434, 3.917], ["Rh", 1.489, 17.519, 4.146], ["Al", 0.0, 0.537, 4.367], ["Rh", 1.489, 2.633, 4.588], ["Al", 0.0, 4.736, 4.81], ["Rh", 1.489, 6.841, 5.045], ["Al", 0.0, 8.942, 5.293], ["Rh", 1.489, 11.038, 5.541], ["Al", 0.0, 13.123, 5.791], ["Rh", 1.489, 15.202, 6.025], ["Al", 0.0, 17.28, 6.256], ["Rh", 1.489, 0.295, 6.457], ["Al", 0.0, 2.395, 6.668], ["Rh", 1.489, 4.501, 6.882], ["Al", 0.0, 6.612, 7.118], ["Rh", 1.489, 8.716, 7.375], ["Al", 0.0, 10.812, 7.637], ["Rh", 1.489, 12.9, 7.897], ["Al", 0.0, 14.972, 8.159], ["Rh", 1.489, 17.043, 8.359], ["Al", 0.0, 0.055, 8.561], ["Rh", 1.489, 2.153, 8.741], ["Al", 0.0, 4.267, 8.948], ["Rh", 1.489, 6.379, 9.18], ["Al", 0.0, 8.489, 9.465], ["Rh", 1.489, 10.594, 9.725], ["Al", 0.0, 12.681, 10.021], ["Rh", 1.489, 14.75, 10.28], ["Al", 0.0, 16.809, 10.505], ["Rh", 1.489, 18.887, 10.649], ["Al", 0.0, 1.912, 10.824], ["Rh", 1.489, 4.025, 10.998], ["Al", 0.0, 6.162, 11.234], ["Rh", 1.489, 8.256, 11.525], ["Al", 0.0, 10.358, 11.805], ["Rh", 1.489, 12.47, 12.119], ["Al", 0.0, 14.52, 12.49], ["Rh", 1.489, 16.584, 12.629], ["Al", 0.0, 18.645, 12.791], ["Rh", 1.489, 1.659, 12.883], ["Al", 0.0, 3.802, 13.047], ["Rh", 1.489, 5.933, 13.254], ["Al", 0.0, 8.078, 13.691], ["Rh", 1.489, 10.19, 13.857], ["Al", 0.0, 12.25, 14.27], ["Rh", 1.489, 14.242, 14.663], ["Al", 0.0, 16.302, 14.865], ["Rh", 1.489, 18.409, 14.923], ["Al", 0.0, 1.453, 14.983], ["Rh", 1.489, 3.542, 15.039], ["Al", 0.0, 5.794, 15.247], ["Rh", 1.489, 7.898, 15.738], ["Al", 0.0, 10.053, 15.894], ["Al", 0.0, 13.777, 17.025], ["Rh", 1.489, 16.073, 17.053], ["Al", 0.0, 18.22, 17.06], ["Rh", 1.489, 1.311, 17.077], ["Al", 0.0, 3.432, 17.084], ["Rh", 1.489, 5.446, 17.117], ["Rh", 1.489, 11.614, 17.67], ["Al", 0.0, 9.573, 18.373], ["Rh", 1.489, 7.602, 18.668], ["Al", 0.0, 5.557, 19.035], ["Rh", 1.489, 3.42, 19.15], ["Al", 0.0, 1.334, 19.168], ["Rh", 1.489, 18.302, 19.2], ["Al", 0.0, 16.174, 19.23], ["Rh", 1.489, 14.114, 19.429], ["Al", 0.0, 12.039, 19.763], ["Rh", 1.489, 9.975, 20.374], ["Al", 0.0, 7.871, 20.642], ["Rh", 1.489, 5.733, 21.018], ["Al", 0.0, 3.616, 21.168], ["Rh", 1.489, 1.49, 21.278], ["Al", 0.0, 18.47, 21.344], ["Rh", 1.489, 16.4, 21.469], ["Al", 0.0, 14.332, 21.614], ["Rh", 1.489, 12.305, 21.999], ["Al", 0.0, 10.211, 22.395], ["Rh", 1.489, 8.089, 22.725], ["Al", 0.0, 5.98, 23.013], ["Rh", 1.489, 3.834, 23.215], ["Al", 0.0, 1.722, 23.353], ["Rh", 1.489, 18.696, 23.493], ["Al", 0.0, 16.624, 23.625], ["Rh", 1.489, 14.581, 23.857], ["Al", 0.0, 12.519, 24.117], ["Rh", 1.489, 10.435, 24.47], ["Al", 0.0, 8.328, 24.764], ["Rh", 1.489, 6.202, 25.042], ["Al", 0.0, 4.08, 25.257], ["Rh", 1.489, 1.962, 25.439], ["Al", 0.0, 18.941, 25.601], ["Rh", 1.489, 16.866, 25.794], ["Al", 0.0, 14.802, 25.992], ["Rh", 1.489, 12.74, 26.267], ["Al", 0.0, 10.654, 26.551], ["Rh", 1.489, 8.551, 26.833], ["Al", 0.0, 6.44, 27.091], ["Rh", 1.489, 4.322, 27.314], ["Al", 0.0, 2.211, 27.513], ["Rh", 1.489, 0.114, 27.715], ["Al", 0.0, 17.106, 27.911], ["Rh", 1.489, 15.035, 28.141], ["Al", 0.0, 12.961, 28.379], ["Rh", 1.489, 10.878, 28.644], ["Al", 0.0, 8.778, 28.904], ["Rh", 1.489, 6.671, 29.152], ["Al", 0.0, 4.563, 29.38], ["Rh", 1.489, 2.457, 29.591], ["Al", 0.0, 0.362, 29.813], ["Rh", 1.489, 17.349, 30.03], ["Al", 0.0, 15.268, 30.262], ["Rh", 1.489, 13.187, 30.491], ["Al", 0.0, 11.1, 30.746], ["Rh", 1.489, 9.004, 30.976], ["Al", 0.0, 6.903, 31.231], ["Rh", 1.489, 4.797, 31.447]], "upper_crystal": {"fills_the_heights_above_A": 31.556, "vectors_A": [[-2.9785, 0.0, 0.0], [0.0, -19.072, 0.0], [0.0, -4.1865, 0.4652]], "atoms_A": [["Rh", 1.489, 18.756, 23.532], ["Al", 0.0, 18.989, 25.625]]}}, "notes_on_the_results": {"doubts": ["Few or none of the search's random starts led straight to this form, so a lower one may well exist."]}, "run_times": ["r²SCAN relaxation between two leads, in our DFT code (184 atoms): 688 s on 32 vCPUs (Intel Xeon).", "r²SCAN transmission in our DFT code (252 atoms): 3,913 s on 32 vCPUs (AMD EPYC).", "PBEsol transmission in our DFT code (252 atoms): 276 s on one H100.", "LAK transmission in our DFT code, in which at least one calculation stopped for want of memory (252 atoms): 695 s on 32 vCPUs (AMD EPYC).", "LAK transmission in our DFT code (252 atoms): 6,412 s on 32 vCPUs (Intel Xeon)."]}